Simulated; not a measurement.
{"formula": "SrCaNi2", "space_group": "Amm2", "property": "optical response and colour of a metal", "method": {"name": "r²SCAN", "program": "dft", "known_error": "In our tests on 21 metals, its reflectance near 633 nm missed the measured one by 4 percentage points in the median, but by 19 to 28 in copper, TiN and AuAl₂, and in an earlier test by 38 in VN."}, "notes": ["The spectrum is that of independent particles, without local fields or spin–orbit coupling. The free electrons' damping isn't calculated, but taken as 0.1 eV. The transitions between bands are smeared by 0.1 eV, and their lifetimes, which would smooth peaks and dips, are left out.", "A reflectance is a flat surface's at normal incidence, and the colour is that of its mirror reflection in daylight. They and ε are means over polarisations. The film is free-standing and has that mean ε, and the sunlight is AM1.5G. The sphere is far smaller than the wavelength, and a value for a range is a mean over photon energy. The dip is the lowest clear local minimum from 390 to 750 nm, and its place is only rough.", "The lowest plasmon is taken as the first energy at which ε₁ rises through zero with an ε₂ under 2, or under 5 if that zero is sharp. The strongest peak of energy loss can lie far higher."], "structure": {"cell": {"a": 4.115, "b": 4.355, "c": 10.686}, "sites": [["Sr", "2a", 0, 0, 0], ["Ca", "2b", 0.5, 0, 0.2825], ["Ni", "2a", 0, 0, 0.6956], ["Ni", "2b", 0.5, 0, 0.6115]], "relaxed_in": "r²SCAN", "starting_structure": "a calculated one from the Alexandria database"}, "values": {"unscreened_plasma_energy_of_free_electrons_eV": 3.11, "least_unscreened_plasma_energy_over_polarisations_eV": 2.51, "polarisation_of_plasmon_and_onset": "along a", "lowest_plasmon_eV": 7.23, "interband_onset_eV": null, "reflectance_percent": {"450 nm": 50, "550 nm": 47, "633 nm": 49, "650 nm": 49}, "permittivity_at_633_nm": {"ε1": -0.58, "ε2": 15}, "dip_in_reflectance": {"wavelength_nm": 570, "reflectance_percent": 46}, "interband_ε2": {"0.5 eV": 28, "0.75 eV": 22, "1 eV": 21, "1.25 eV": 18, "1.5 eV": 16, "2 eV": 14, "3 eV": 9.7, "5 eV": 2.9}, "plasmonic_quality_−ε1/ε2_at_633_nm": 0.04, "colour_CIELAB": {"L*": 75, "a*": 0, "b*": -3, "C*": 3}, "sunlight_absorbed_by_an_opaque_piece_percent": 49, "daylight_through_a_10_nm_film_percent": 31, "width_of_hyperbolic_range_eV": 0.0, "absorption_of_a_small_sphere_in_water_um2_per_um3": {"400 to 700 nm": 18, "700 to 1350 nm": 7.4}, "mean_interband_ε2_from_800_to_2500_nm": 20}, "ground_state": {"method": "r²SCAN", "program": "dft", "energy_above_hull_meV_per_atom": 86, "magnetic_order": "none"}, "notes_on_the_results": {"notes": ["The free electrons' plasma energy is 3.11 eV (3.8 along a, 2.5 along b and 2.9 along c). The plasmon is given for light polarised along a, where the crystal conducts best. That polarisation's ε₁ first rises through zero at 1.26 eV, but with an ε₂ of 22 that is too damped to count as a plasmon. The lowest zero that is sharp, or has little loss, is the plasmon at 7.23 eV. By axis, the lowest plasmons are: 7.23 eV (a zero at 1.26 eV is too damped) along a, 7.93 eV (a zero at 0.48 eV is too damped) along b and 7.55 eV (a zero at 0.98 eV is too damped) along c.", "For light polarised along a, the ε₂ of the transitions between bands is already over 1 at 0.3 eV, the lowest energy that is looked at, so no onset is given. A clear window, in which it stays under 1 just above the plasmon, is looked for only where the plasmon lies under 5 eV.", "At 633 nm, by axis, ε is −5.8 + 22i along a, −1.1 + 11i along b and 5.2 + 12i along c. Depending on the polarisation, it reflects 61% along a, 47% along b and 39% along c, a contrast of 21 points by the unrounded values.", "The absorption of a small sphere of it in water has no strong, clear peak between 0.5 and 5 eV, but rises to 137 μm² per μm³ by 5 eV. The sphere's plasmon needs ε₁ near −3.5 and a small ε₂.", "From 1.64 eV to 2.95 eV, ε₁ is negative for one polarisation and positive for another, and that is the widest of several such stretches. But to count as hyperbolic it has to be larger in size than ε₂ in both, and no such range is 0.05 eV wide. Within that stretch it comes nearest at 2.27 eV, where ε is −8.2 + 20i along a, 3.0 + 9.8i along b and 5.4 + 13i along c."]}, "run_times": {"this_property": ["r²SCAN single point with independent-particle optics (4 atoms, 720 k-points, 360-point k-mesh for the optics, 77 bands, k·p interpolation between the k-points): 71 s on 4 vCPUs (AMD EPYC)."]}}